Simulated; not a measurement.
{"material": "amorphous Fe₇₀B₁₅Cr₁₅", "nominal_atomic_percent": {"B": 15.0, "Cr": 15.0, "Fe": 70.0}, "how_its_cells_were_made": "The learned potential PET-OMat-S 1.0 cooled 4 melts of about 100 atoms (starting temperature 2300 to 2700 K) at 64 to 73 K/ps, with its pressure corrected to DFT's, to 45% of their starting temperature, and then to 300 K in a few ps. VASP, in r²SCAN at one k-point, with collinear spin from a ferromagnetic start, then relaxed each glass's atoms and volume at 0 K. So fast a quench leaves more disorder than a real glass has, and the composition may really crystallise or unmix.", "cell": "Number 2 of 4. One cell's values scatter about the glass's.", "atoms_in_the_cell": {"B": 16, "Cr": 15, "Fe": 72}, "structure": {"method": "A learned potential's quench, relaxed in r²SCAN by VASP.", "cubic_cell_side_angstrom": 10.456, "positions_angstrom": {"B": [[5.88, 3.75, 3.65], [0.01, 2.02, 0.47], [7.17, 4.2, 6.75], [7.15, 4.99, 8.26], [0.09, 10.14, 3.44], [2.57, 2.28, 8.91], [9.71, 7.39, 2.0], [9.78, 6.56, 4.96], [4.64, 4.82, 0.96], [2.49, 10.24, 5.68], [4.11, 1.39, 3.2], [5.74, 0.74, 8.29], [2.94, 7.05, 5.78], [2.38, 6.68, 9.74], [2.44, 9.59, 8.63], [3.62, 3.2, 5.94]], "Cr": [[9.55, 1.4, 6.78], [7.76, 7.55, 5.6], [4.27, 9.99, 7.18], [7.99, 7.17, 0.74], [4.03, 8.17, 9.23], [8.9, 5.54, 6.68], [7.95, 3.02, 2.94], [1.69, 4.16, 4.42], [2.44, 8.99, 0.32], [0.35, 5.5, 8.32], [1.36, 0.47, 9.89], [10.38, 1.93, 4.17], [1.52, 8.27, 4.56], [6.1, 1.39, 10.36], [2.32, 10.37, 3.61]], "Fe": [[6.62, 1.01, 6.42], [9.27, 0.41, 10.32], [9.01, 9.42, 2.03], [0.2, 3.38, 2.23], [4.31, 3.1, 9.96], [8.77, 3.5, 8.26], [0.06, 4.08, 10.4], [8.64, 5.53, 9.62], [0.45, 6.18, 3.18], [2.36, 4.54, 9.72], [3.83, 0.54, 9.43], [8.27, 6.58, 3.36], [4.9, 4.54, 7.74], [0.37, 10.21, 5.54], [1.96, 0.81, 7.47], [4.21, 2.04, 7.56], [2.07, 2.45, 0.5], [2.78, 6.4, 3.76], [1.05, 8.4, 2.29], [0.12, 3.53, 6.37], [3.96, 3.24, 3.97], [5.51, 7.12, 4.28], [4.15, 1.07, 5.28], [0.87, 0.41, 1.67], [2.28, 3.76, 7.33], [5.67, 3.26, 5.76], [0.65, 6.45, 0.52], [6.87, 8.54, 2.8], [8.43, 2.8, 0.17], [9.15, 5.15, 1.61], [7.0, 5.03, 4.67], [2.23, 2.2, 2.85], [6.36, 6.13, 6.68], [3.06, 6.51, 1.2], [6.45, 4.38, 10.16], [4.65, 5.32, 2.95], [8.69, 8.16, 8.56], [1.13, 5.95, 5.88], [3.75, 8.32, 2.54], [5.15, 2.86, 1.86], [4.0, 5.31, 5.55], [5.1, 9.35, 0.73], [6.5, 2.75, 8.22], [6.14, 9.42, 5.32], [5.13, 10.11, 3.23], [7.36, 9.33, 10.36], [1.96, 1.92, 5.47], [2.19, 8.6, 6.9], [4.38, 5.8, 9.63], [3.7, 0.77, 1.3], [1.07, 7.88, 8.81], [5.57, 6.96, 1.1], [6.48, 6.88, 9.02], [9.58, 4.54, 4.29], [7.0, 0.55, 1.88], [3.85, 8.79, 4.98], [4.66, 7.53, 6.93], [9.52, 8.47, 4.14], [8.51, 9.62, 6.45], [8.2, 2.93, 5.54], [10.2, 8.68, 0.14], [2.77, 6.19, 7.72], [0.44, 2.46, 8.75], [8.35, 0.32, 4.29], [9.23, 1.33, 2.11], [10.44, 9.92, 8.13], [6.19, 1.68, 4.01], [7.93, 0.69, 8.47], [2.51, 4.39, 1.94], [6.78, 5.0, 2.08], [10.25, 7.87, 6.56], [6.45, 9.13, 7.92]]}}, "density": {"method": "The volume that VASP's r²SCAN gave after the learned potential's quench.", "known_error": "Against 31 measured amorphous metals it was 3% high on average, and its root-mean-square error in a change was 9%.", "g_per_cm3": 7.23}}